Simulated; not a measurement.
{"formula": "Y2ScIn2", "space_group": "Immm", "property": "magnetic ground state among collinear orders", "method": {"name": "r²SCAN", "program": "dft", "known_error": "On metals with no moment on V to Ni or in an f shell in our tests, it told rightly whether a magnet has a net moment or is an antiferromagnet in 4 of 7, gave moments to 7 of 18 that have no magnetic order, and made weak magnets' moments several times too large. Its competing phases and elements may have used any of our builds. Put on one zero, their energies agreed within 0.13 meV per atom in nine of ten, but about one magnetic run in fifty ended in another state."}, "notes": ["The moments are spins alone, and a site's is that within a sphere whose radius is about 0.4 of its atom's shortest bond.", "The polarisation is averaged over about 0.1 eV.", "r²SCAN can give a metal moments that are too large, or that the real one lacks, and can choose the wrong order."], "caution": "Some of these results are doubtful; see the notes after them.", "values": {"magnetic_order": "ferromagnetic", "kind_of_order_is_decided_in_this_method": true, "net_moment_μB_per_formula_unit": 1.21, "magnetisation_T": 0.1, "site_moments_μB": {"Y": 0.17, "Sc": 0.23, "In": -0.04}, "spin_polarisation_at_fermi_level_percent": 53, "list_of_orders": [{"order": "parallel spins", "energy_meV_per_magnetic_atom": 0}, {"order": "spins opposed in all of the Sc–Sc pairs at 4.58 Å, half at 6.11 Å and none at 6.54 Å (0.1 μB on Y)", "energy_meV_per_magnetic_atom": 23}, {"order": "spins opposed in none of the Sc–Sc pairs at 4.58 Å, all at 6.11 Å and none at 6.54 Å (0.1 μB on Y)", "energy_meV_per_magnetic_atom": 26}, {"order": "spins opposed in all of the Sc–Sc pairs at 4.58 Å, half at 6.11 Å and all at 6.54 Å (no moment on Y)", "energy_meV_per_magnetic_atom": 27}]}, "structure": {"cell": {"a": 4.576, "b": 6.542, "c": 9.25}, "sites": [["Y", "4i", 0, 0, 0.3021], ["Sc", "2b", 0, 0.5, 0.5], ["In", "4g", 0, 0.2768, 0]], "relaxed_in": "r²SCAN", "starting_structure": "a calculated one from the Alexandria database"}, "ground_state": {"method": "r²SCAN", "program": "dft", "energy_above_hull_meV_per_atom": 57}, "notes_on_the_results": {"notes": ["By their coarse meshes of k-points, the list's energies can be several meV off.", "This is the lowest state found from 13 collinear starts. The list's distances and energies, per Y or Sc atom, are from rougher runs with fewer k-points, on the structure relaxed from parallel spins. With the two compared states relaxed and with the full k-points, the best other state (spins opposed in none of the pairs at 4.58 Å, all at 6.11 Å and none at 6.54 Å) lies 23 meV per Y or Sc atom higher. The list leaves out further states, from +30 up."]}}